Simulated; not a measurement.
{"material": "amorphous SiO₂/largely crystalline HfO₂ with an oxide layer of 75% Dy and 25% Ta", "family": "dipole layers between amorphous silica and largely crystalline hafnia", "design": {"dopant": "Dy", "codopant": "Ta", "share": 25}, "added_cations_1e14_per_cm2": {"Dy": 5.44, "Ta": 1.81}, "method": "Learned potentials made this structure. NEP89 quenched the two films, and PET-MAD relaxed them, and then, with every mass set to 25 u, melted the middle of the stack at 5000 K, held it at 3200 K for 4.5 ps, cooled it to 1400 K in 9 ps and then to 100 K, and relaxed it. r²SCAN in our DFT code at 500 eV (PAW, Γ point, dipole correction) then relaxed it for up to 12 steps, towards 0.12 eV/Å. Atoms tagged 0 stayed where the potentials put them, and those tagged 2 moved as one body. The undoped stacks' and crystalline oxides' values were calculated beforehand in our DFT code, with the same PAW files. A threshold shift is the vacuum step of a blank, which is the same stack with a layer of HfO₂, less this stack's. The learned potential is poor for open 4f shells, so it melted Y in place of Dy, and only the DFT relaxation tells the two apart. There Dy is trivalent, with its 4f electrons held in the core, so their levels are left out of the gap.", "check_against_measurements": "This method missed its check: for six elements, differences between mean shifts were 0.32 V off, where 0.25 was allowed and predicting no change gives 0.44. That supports a large change's direction, and not its size. The other quantities are unchecked. Measured with Dy alone, in other stacks: about −0.25 V from a 1 nm cap, of which an unknown share reached the interface (Van Elshocht et al., Journal of Vacuum Science and Technology B 27, 209, 2009).", "limits": "There is no silicon channel, gate metal or fixed charge, and the layer was put at the interface by hand. The potentials have no explicit long-range electrostatics. PET-MAD's energies favour large dipoles more than r²SCAN's do, so it probably exaggerates differences between layers. The slab's free faces can set its gap. The melt's height is fixed by an assumed volume for each oxide, which the added thickness mostly repeats.", "note": "This is one small glass. Its step scatters from glass to glass by 0.6 to 1.2 V, depending on the layer, so only the mean of many is a prediction. A state's shares are as our DFT code divides it among the atoms, and another division would give other shares.", "caution": "Some of these results are doubtful; see the notes after them.", "zero_of_the_shifts": "The blank only adds HfO₂ to HfO₂, which should shift nothing, yet its vacuum step lies 0.26 ± 0.05 V from that of the stack with no layer, for an unknown cause. So the zero of these shifts is unsure by about that much, and those from the blank were mostly more negative than the measured ones.", "threshold_shift_of_all_cells_V": {"mean": -0.302, "standard_error": 0.072, "cells": 127, "mean_from_the_stack_with_no_layer": -0.039}, "r2SCAN": {"vacuum_step_hafnia_less_silica_eV": -1.668, "slab_gap_eV": 3.666, "highest_filled_state_shares": {"Si": 0.02, "O": 0.96, "Hf": 0.0, "Dy": 0.02, "Ta": 0.0}, "lowest_empty_state_shares": {"Si": 0.01, "O": 0.33, "Hf": 0.09, "Dy": 0.01, "Ta": 0.56}, "threshold_shift_V": 0.249, "largest_force_left_eV_per_angstrom": 0.397, "dopants": {"Dy": {"effective_coordination_number": 5.46, "oxygen_bond_angstrom": 2.269, "share_of_its_oxygens_on_Si": 0.52, "share_of_its_oxygens_on_Hf": 0.35}, "Ta": {"effective_coordination_number": 4.23, "oxygen_bond_angstrom": 1.903, "share_of_its_oxygens_on_Si": 0.2, "share_of_its_oxygens_on_Hf": 0.5}}, "Si_O_Si_bridges": 42, "oxygens_on_one_Si": 12, "O_O_bonds": 0}, "structure_from_the_learned_potentials": {"cell_angstrom": [10.5, 10.5, 29.0], "elements": "Si O O Si Si Si Si O O Si Si O Si O O O O O O Si O O Si O O O O Si O Si O Si O O O O O O Si O O O Si O Si O Si Si O Si O Si Si O O Si O O O O O O O Si O Si O O O O O O O O O Hf Hf Hf O O O Hf O Hf O Hf O Hf Hf Hf O O O Hf O O Hf Hf O O Hf Hf O O O Hf O O Hf O O Hf O O O O O Hf Hf O O Hf O O Hf O O Hf Hf O O O O O O O O O O O Hf O O O O Dy O Dy O Dy O Dy O Dy O O O Dy Ta O O O O Ta O O", "tags": "0001100000110101011101100110010111110111010011111000110111100100101010101212122222122221221121121121212111221112112121221122122221112112112111221111111111111111111111", "positions_angstrom": [[0.76, 0.581, 5.744], [4.452, 4.374, 7.91], [8.65, 3.185, 6.633], [2.159, 3.65, 11.497], [10.082, 5.16, 10.179], [4.683, 7.5, 6.443], [5.706, 1.906, 5.836], [0.191, 9.733, 6.451], [2.17, 0.05, 5.092], [8.631, 1.666, 6.044], [5.988, 7.217, 10.391], [4.401, 7.053, 10.132], [9.533, 9.768, 7.593], [9.14, 9.622, 13.574], [4.379, 6.017, 5.831], [0.863, 4.375, 10.836], [1.183, 1.844, 6.669], [3.979, 10.421, 12.161], [8.949, 1.558, 15.291], [8.488, 4.393, 12.716], [5.341, 3.475, 5.572], [5.986, 10.203, 8.997], [6.148, 6.126, 13.145], [3.704, 10.429, 7.346], [3.813, 7.754, 7.799], [4.811, 2.385, 12.241], [10.345, 6.746, 9.802], [9.352, 4.511, 7.237], [2.787, 3.875, 5.933], [1.307, 7.406, 16.313], [4.206, 8.718, 5.453], [6.415, 1.938, 12.451], [10.363, 9.474, 8.967], [1.97, 7.002, 14.879], [9.801, 3.806, 13.467], [7.621, 5.508, 13.556], [7.197, 1.58, 5.294], [8.362, 9.852, 10.781], [3.177, 4.417, 8.968], [6.285, 6.141, 11.53], [8.646, 0.603, 7.286], [3.424, 4.137, 10.543], [1.56, 3.396, 6.881], [2.054, 3.38, 8.426], [3.146, 7.279, 9.165], [2.206, 3.918, 13.102], [0.397, 8.3, 9.987], [3.793, 1.287, 11.364], [2.014, 8.249, 9.748], [7.62, 7.162, 7.592], [9.89, 1.242, 5.051], [4.726, 0.668, 8.377], [6.791, 10.057, 10.432], [2.319, 2.006, 11.496], [8.622, 8.436, 7.589], [9.514, 9.948, 12.008], [6.986, 6.964, 9.108], [4.036, 1.261, 9.719], [4.941, 5.202, 13.704], [9.582, 4.357, 8.833], [0.354, 4.46, 6.602], [0.074, 8.797, 11.483], [4.675, 0.869, 5.117], [4.265, 4.461, 6.286], [8.933, 5.066, 11.305], [3.661, 10.243, 5.721], [2.457, 5.858, 8.839], [8.454, 5.859, 7.008], [10.268, 7.935, 16.27], [5.608, 1.663, 7.454], [5.73, 7.558, 13.831], [6.298, 7.531, 6.705], [9.47, 6.178, 18.14], [6.467, 1.581, 23.947], [7.511, 4.833, 19.746], [5.029, 1.58, 22.421], [5.993, 8.656, 17.686], [10.285, 5.075, 22.417], [6.141, 10.329, 22.134], [8.912, 5.074, 23.885], [3.616, 6.835, 21.942], [10.279, 1.579, 22.418], [7.428, 2.687, 17.741], [5.027, 8.581, 22.427], [3.614, 10.333, 21.939], [7.614, 10.328, 23.519], [8.874, 3.32, 21.934], [3.514, 6.996, 19.82], [7.617, 6.828, 23.519], [7.618, 3.325, 23.517], [2.228, 0.559, 18.295], [7.65, 8.372, 16.425], [3.656, 8.585, 23.899], [0.758, 4.832, 18.621], [6.327, 0.622, 16.628], [8.867, 6.83, 21.934], [3.318, 10.122, 19.836], [8.861, 10.434, 19.714], [1.215, 8.58, 23.946], [10.045, 5.046, 20.306], [2.364, 6.83, 23.524], [8.708, 3.16, 19.767], [6.15, 3.328, 22.126], [9.636, 0.375, 17.908], [7.436, 3.161, 12.409], [3.558, 3.508, 19.778], [0.901, 3.327, 22.126], [6.473, 5.076, 23.947], [0.691, 1.708, 17.457], [6.919, 5.66, 16.702], [0.96, 2.878, 15.845], [2.366, 3.327, 23.52], [7.049, 9.983, 18.868], [2.225, 8.485, 19.869], [0.894, 6.829, 22.133], [4.766, 8.617, 20.286], [0.892, 10.331, 22.133], [8.627, 6.717, 19.891], [2.362, 10.331, 23.523], [8.908, 8.58, 23.889], [1.036, 0.248, 15.898], [6.021, 5.229, 18.457], [3.657, 1.58, 23.895], [3.623, 3.326, 21.938], [6.024, 1.35, 18.651], [6.142, 6.83, 22.136], [1.221, 5.077, 23.946], [10.278, 8.58, 22.419], [5.034, 5.077, 22.422], [7.428, 1.616, 20.077], [6.526, 1.095, 13.848], [9.53, 8.547, 20.156], [8.864, 10.33, 21.932], [9.963, 3.309, 18.203], [4.479, 1.555, 20.18], [6.468, 8.579, 23.949], [10.029, 1.57, 20.318], [9.553, 5.585, 15.407], [1.215, 1.583, 23.948], [4.646, 6.814, 18.027], [3.039, 10.212, 16.542], [1.959, 3.122, 18.629], [3.661, 5.078, 23.891], [8.908, 1.574, 23.892], [4.705, 8.831, 15.992], [4.176, 6.53, 15.365], [6.5, 0.945, 11.193], [0.152, 1.833, 13.873], [4.556, 10.213, 18.19], [4.108, 3.2, 14.418], [6.159, 8.696, 11.061], [1.114, 4.826, 14.869], [3.775, 0.813, 15.056], [9.36, 9.834, 15.732], [10.127, 0.929, 12.055], [3.25, 4.634, 15.674], [2.336, 5.314, 19.803], [5.145, 9.825, 13.919], [8.584, 6.587, 16.512], [6.11, 3.337, 15.287], [6.991, 7.227, 18.91], [4.81, 5.19, 20.263], [1.328, 5.965, 17.106], [7.236, 2.075, 15.911], [2.295, 8.417, 17.034], [5.013, 3.391, 18.398]]}, "structure_after_r2SCAN": {"cell_angstrom": [10.5, 10.5, 29.0], "elements": "Si O O Si Si Si Si O O Si Si O Si O O O O O O Si O O Si O O O O Si O Si O Si O O O O O O Si O O O Si O Si O Si Si O Si O Si Si O O Si O O O O O O O Si O Si O O O O O O O O O Hf Hf Hf O O O Hf O Hf O Hf O Hf Hf Hf O O O Hf O O Hf Hf O O Hf Hf O O O Hf O O Hf O O Hf O O O O O Hf Hf O O Hf O O Hf O O Hf Hf O O O O O O O O O O O Hf O O O O Dy O Dy O Dy O Dy O Dy O O O Dy Ta O O O O Ta O O", "tags": "0001100000110101011101100110010111110111010011111000110111100100101010101212122222122221221121121121212111221112112121221122122221112112112111221111111111111111111111", "positions_angstrom": [[0.76, 0.581, 5.744], [4.452, 4.374, 7.91], [8.65, 3.185, 6.633], [2.104, 3.622, 11.375], [10.068, 5.214, 10.121], [4.683, 7.5, 6.443], [5.706, 1.906, 5.836], [0.191, 9.733, 6.451], [2.17, 0.05, 5.092], [8.631, 1.666, 6.044], [5.98, 7.25, 10.358], [4.39, 7.079, 10.146], [9.533, 9.768, 7.593], [8.311, 9.259, 13.142], [4.379, 6.017, 5.831], [0.822, 4.387, 10.768], [1.183, 1.844, 6.669], [3.936, 10.379, 12.001], [8.906, 1.675, 15.051], [8.433, 4.432, 12.568], [5.341, 3.475, 5.572], [5.896, 10.121, 8.914], [6.044, 6.101, 13.018], [3.704, 10.429, 7.346], [3.813, 7.754, 7.799], [4.746, 2.37, 12.109], [10.368, 6.752, 9.66], [9.352, 4.511, 7.237], [2.787, 3.875, 5.933], [0.912, 7.467, 15.676], [4.206, 8.718, 5.453], [6.369, 2.014, 12.252], [10.418, 9.488, 8.937], [1.677, 6.954, 14.328], [9.738, 3.771, 13.219], [7.563, 5.564, 13.523], [7.197, 1.58, 5.294], [8.319, 9.831, 10.43], [3.176, 4.428, 8.94], [6.323, 6.126, 11.433], [8.646, 0.603, 7.286], [3.405, 4.119, 10.514], [1.56, 3.396, 6.881], [2.054, 3.38, 8.426], [3.138, 7.294, 9.165], [2.104, 3.801, 12.981], [0.386, 8.291, 9.944], [3.726, 1.274, 11.282], [2.016, 8.247, 9.806], [7.62, 7.162, 7.592], [9.89, 1.242, 5.051], [4.726, 0.668, 8.377], [6.736, 10.058, 10.301], [2.207, 1.955, 11.377], [8.622, 8.436, 7.589], [9.193, 9.736, 11.858], [6.983, 7.007, 9.1], [4.02, 1.309, 9.667], [4.761, 5.241, 13.441], [9.582, 4.357, 8.833], [0.354, 4.46, 6.602], [-0.118, 8.673, 11.43], [4.675, 0.869, 5.117], [4.265, 4.461, 6.286], [8.91, 5.239, 11.243], [3.661, 10.243, 5.721], [2.46, 5.868, 8.838], [8.454, 5.859, 7.008], [9.844, 7.823, 15.365], [5.608, 1.663, 7.454], [5.67, 7.538, 13.659], [6.298, 7.531, 6.705], [8.914, 6.407, 17.507], [5.819, 1.668, 23.336], [6.961, 4.938, 19.13], [4.381, 1.667, 21.81], [5.61, 8.754, 17.146], [9.636, 5.162, 21.806], [5.493, 10.416, 21.523], [8.264, 5.161, 23.274], [2.967, 6.922, 21.33], [9.631, 1.666, 21.807], [6.983, 2.772, 17.34], [4.378, 8.668, 21.815], [2.965, 10.42, 21.327], [6.966, 10.415, 22.908], [8.225, 3.407, 21.322], [2.922, 7.08, 19.162], [6.969, 6.914, 22.908], [6.97, 3.412, 22.906], [1.728, 0.633, 17.699], [7.282, 8.448, 15.982], [3.008, 8.672, 23.288], [0.183, 4.924, 18.035], [6.075, 0.664, 16.146], [8.219, 6.917, 21.323], [2.777, 10.195, 19.225], [8.324, 10.487, 19.153], [0.567, 8.667, 23.335], [9.46, 5.135, 19.677], [1.716, 6.917, 22.912], [8.118, 3.236, 19.147], [5.502, 3.415, 21.514], [9.165, 0.284, 17.36], [7.321, 3.298, 12.143], [2.999, 3.583, 19.177], [0.253, 3.414, 21.515], [5.825, 5.163, 23.335], [0.162, 1.75, 16.957], [6.455, 5.786, 16.171], [0.873, 2.898, 15.526], [1.718, 3.414, 22.909], [6.514, 10.043, 18.412], [1.657, 8.574, 19.168], [0.245, 6.916, 21.522], [4.162, 8.687, 19.691], [0.243, 10.418, 21.521], [8.06, 6.817, 19.268], [1.714, 10.418, 22.912], [8.26, 8.667, 23.278], [0.648, 0.285, 15.254], [5.463, 5.322, 17.873], [3.009, 1.667, 23.284], [2.974, 3.413, 21.326], [5.506, 1.438, 18.121], [5.494, 6.918, 21.524], [0.572, 5.164, 23.335], [9.63, 8.667, 21.808], [4.385, 5.164, 21.811], [6.852, 1.688, 19.578], [6.583, 1.129, 13.603], [9.0, 8.623, 19.611], [8.216, 10.417, 21.321], [9.439, 3.364, 17.617], [3.908, 1.637, 19.605], [5.82, 8.666, 23.338], [9.456, 1.657, 19.703], [9.317, 5.165, 15.341], [0.567, 1.67, 23.336], [4.117, 6.925, 17.398], [2.653, 10.361, 15.952], [1.35, 3.17, 18.184], [3.013, 5.166, 23.28], [8.259, 1.661, 23.28], [4.317, 8.978, 15.429], [3.833, 6.674, 14.965], [6.516, 0.98, 11.027], [0.41, 1.826, 13.578], [4.087, 10.324, 17.61], [3.963, 3.28, 14.288], [6.132, 8.736, 11.056], [0.915, 4.828, 14.576], [3.448, 1.086, 14.641], [8.972, 9.841, 15.19], [9.872, 0.644, 12.231], [3.05, 4.759, 15.476], [1.76, 5.391, 19.215], [5.294, 9.741, 13.579], [8.184, 6.495, 15.745], [6.101, 3.389, 14.786], [6.363, 7.312, 18.442], [4.231, 5.283, 19.637], [0.936, 6.136, 16.634], [7.118, 2.101, 15.513], [1.822, 8.568, 16.34], [4.496, 3.433, 17.814]]}, "notes_on_the_results": {"known_limit": "Where our DFT code holds a lanthanide's 4f shell in the core, it uses pslibrary's PAW files with an added f projector. That projector was set by agreement with VASP, so a repeat in VASP isn't wholly independent. "}, "run_times": ["melt and quench of 2 cells with the learned potential PET-MAD, 64 runs (166 atoms): 2,088 to 6,981 s each on 4 vCPUs (AMD EPYC, Intel Xeon).", "r²SCAN relaxation in our DFT code, 127 runs (166 atoms): 126 to 1,321 s each on 16 vCPUs (AMD EPYC, Intel Xeon).", "HSE06 single point in our DFT code, 4 runs (166 atoms): 553 to 970 s each on 16 vCPUs (AMD EPYC, Intel Xeon)."]}